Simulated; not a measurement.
{"formula": "UOs3B2", "space_group": "P6/mmm", "property": "relaxed structure and formation energy", "method": {"name": "r²SCAN", "program": "dft", "known_error": "On compounds of Pa to Cm in our tests, with or without rVV10, it missed over 50 measured formation enthalpies by 0.07 to 0.08 eV per atom and 147 volumes by 2.2% on average."}, "notes": ["A learned potential took the relaxation's first steps, and DFT finished it. No distortion of lower symmetry was looked for, except any that an order of spins or orbitals brings, so the crystal may be unstable against one.", "The values with spin–orbit coupling rest on a further run, with no atom moved and the spins started along c. All the others leave it out. With Pa to Cm we haven't tested the coupling's effect on the formation energy, which can differ much between functionals.", "The hull is built from a list of measured and predicted phases of these elements, in the same method. Most of those were relaxed by a learned potential and then loosely by DFT, which in a few left the potential's cell as it was.", "In our tests the cohesive energies of 22 transition metals missed by 0.4 eV per atom on average, and a compound carries its elements' errors in proportion.", "In our tests the cohesive energies of Th to Cm missed by up to 1 eV per atom.", "The states at the Fermi level are averaged over about 0.1 eV.", "Our list of phases has no other structure of this formula, so none was compared.", "A partly filled 5f shell has several states in r²SCAN, and a calculation can end in one that is up to 0.1 eV per atom above the lowest, with another gap and another ranking of the magnetic orders. In our tests, r²SCAN's volumes for metals with moments on uranium ran from 4% too small to 7% too large.", "The moments on uranium are the spins alone, without the orbital moment, which opposes the spin and is usually as large or larger. The real moments on uranium, and their order, may be quite different, and in many such metals they vanish.", "Uranium has no stable isotope, so this crystal is radioactive.", "DFT can miss strong correlation in the 5f bands of uranium, so the real states at the Fermi level may be quite different.", "r²SCAN can give a metal moments that are too large, or that the real one lacks, and can choose the wrong order."], "structure": {"cell": {"a": 5.529, "c": 2.984}, "sites": [["U", "1a", 0, 0, 0], ["Os", "3g", 0.5, 0, 0.5], ["B", "2c", "1/3", "2/3", 0]], "relaxed_in": "r²SCAN", "before_relaxation": {"source": "a measured one from the Crystallography Open Database", "space_group": "P6/mmm", "cell": {"a": 5.523, "c": 2.976}, "sites": [["U", "1a", 0, 0, 0], ["Os", "3g", 0.5, 0, 0.5], ["B", "2c", "1/3", "2/3", 0]]}}, "values": {"formation_energy_eV_per_atom": -0.404, "energy_above_hull_meV_per_atom": 0, "cohesive_energy_eV_per_atom": 7.44, "band_gap_eV": 0.0, "states_at_fermi_level_per_eV_per_atom": 0.4, "unenhanced_sommerfeld_coefficient_mJ_per_K2_per_mol_of_atoms": 0.94, "density_g_per_cm3": 17.45, "volume_Å3_per_atom": 13.17, "magnetic_order": "antiferromagnetic", "kind_of_order_is_decided_in_this_method": true, "net_moment_μB_per_formula_unit": 0.0, "formation_energy_with_spin_orbit_eV_per_atom": -0.421, "band_gap_with_spin_orbit_eV": 0.0, "states_at_fermi_level_with_spin_orbit_per_eV_per_atom": 0.45, "dimensions_of_bonding": 3, "is_polar": false, "nearest_neighbours_Å": {"Os–B": 2.18, "U–U": 2.98}, "neighbours": {"U": "2 U at 2.98 Å, 12 Os at 3.14 Å and 6 B at 3.19 Å", "Os": "4 B at 2.18 Å, 6 Os (4 at 2.76 and 2 at 2.98 Å) and 4 U at 3.14 Å", "B": "6 Os at 2.18 Å and 3 U at 3.19 Å"}, "lowest_mixture_of_other_formulas": [{"formula": "UOs4B4", "space_group": "P4_2/n", "share_of_atoms": 0.474, "formation_energy_eV_per_atom": -0.368, "structure_is_by_analogy": true}, {"formula": "U2Os6B", "space_group": "Fm-3m", "share_of_atoms": 0.395, "formation_energy_eV_per_atom": -0.305, "structure_is_from": "OQMD"}, {"formula": "UOsB3", "space_group": "P6_3/mmc", "share_of_atoms": 0.132, "formation_energy_eV_per_atom": -0.532, "structure_is_by_analogy": true}], "energy_above_that_mixture_meV_per_atom": -39}, "measured": ["Measured at an unlisted temperature: a = 5.523 Å and c = 2.976 Å (Ku et al., Solid State Communications, 1980; COD 1510805). The relaxed volume is 0.5% larger.", "Measured: volume 13.10 Å³/atom (diffraction)."], "notes_on_the_results": {"notes": ["The formation energy is relative to α-U, hcp Os and α-rhombohedral B.", "The relaxed crystal is itself among the listed phases, one from the Materials Project, and the Materials Project or the COD lists a sample in its space group."]}, "run_times": {"relaxation_and_ground_state": ["r²SCAN single point, 10 runs: from 9 s (6 atoms, 637 k-points, light settings) to 1.8 min (6 atoms, 1,700 k-points, spin-polarised) on 4 vCPUs (AMD EPYC), summing to 5.3 min.", "r²SCAN single point, 6 runs (spin-polarised): from 13 s (12 atoms, 384 k-points, light settings) to 70 s (12 atoms, 850 k-points) on 16 vCPUs (AMD EPYC), summing to 3.0 min.", "r²SCAN relaxation, 3 runs (spin-polarised): from 33 s (6 atoms, 637 k-points, 6 steps) to 56 s (12 atoms, 240 k-points, 5 steps) on 16 vCPUs (AMD EPYC), summing to 2.1 min.", "r²SCAN single point with band energies (12 atoms, 850 k-points, bands at 251 k-points, spin-polarised): 79 s on 16 vCPUs (AMD EPYC).", "r²SCAN single point with density of states (12 atoms, 150 k-points, 1,200-point k-mesh for the density of states, spin-polarised): 31 s on 16 vCPUs (AMD EPYC).", "r²SCAN+SOC single point with density of states (12 atoms, 150 k-points, 1,200-point k-mesh for the density of states): 3.2 min on 16 vCPUs (AMD EPYC).", "Together these used 3.0 vCPU-hours."]}}